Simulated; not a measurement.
{"formula": "Ca5P3F", "space_group": "P6_3/mcm", "property": "band gap", "method": {"name": "HSE06, without phonons or spin–orbit coupling, but for the values that name the coupling", "program": "dft", "known_error": "In our tests on 150 semiconductors to which it gave 1 to 4 eV, HSE06 missed the measured gap by 0.3 eV on average, and was up to about 1 eV too narrow in ionic ones."}, "values": {"band_gap_eV": 1.33, "gap_type": "direct", "valence_top_at": "Γ", "conduction_bottom_at": "Γ", "least_direct_gap_eV": 1.33, "band_gap_with_spin_orbit_eV": 1.33}, "structure": {"cell": {"a": 8.237, "c": 6.509}, "sites": [["Ca", "4d", "1/3", "2/3", 0], ["Ca", "6g", 0.2468, 0, 0.25], ["P", "6g", 0.6086, 0, 0.25], ["F", "2b", 0, 0, 0]], "relaxed_in": "r²SCAN", "starting_structure": "a calculated one from the Open Quantum Materials Database"}, "ground_state": {"method": "r²SCAN", "program": "dft", "energy_above_hull_meV_per_atom": 0, "band_gap_eV": 1.01, "magnetic_order": "none"}, "notes_on_the_results": {"notes": ["Spin–orbit coupling doesn't change the gap in r²SCAN on this structure, and so is taken not to change HSE06's."]}, "run_times": {"this_property": ["HSE06 single point with band energies (18 atoms, 4×4×4 k-mesh, bands at 3 k-points): 40 s on 16 vCPUs (AMD EPYC).", "r²SCAN+SOC single point with band energies (18 atoms, 36 k-points, with a search for the band edges over many further k-points): 15 s on 16 vCPUs (AMD EPYC).", "Together these used 15 vCPU-minutes.", "Of these, the runs added for a study of the band edges with spin–orbit coupling (methods run: r²SCAN+SOC) used 4.0 vCPU-minutes.", "A calculation may also rest on runs that weren't added for it."]}}